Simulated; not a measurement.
{"formula": "CeCoGa", "space_group": "C2/m", "property": "optical response and colour of a metal", "method": {"name": "r²SCAN", "program": "dft", "known_error": "In our tests on 21 metals, its reflectance near 633 nm missed the measured one by 4 percentage points in the median, but by 19 to 28 in copper, TiN and AuAl₂, and in an earlier test by 38 in VN."}, "notes": ["The spectrum is that of independent particles, without local fields or spin–orbit coupling. The free electrons' damping isn't calculated, but taken as 0.1 eV. The transitions between bands are smeared by 0.1 eV, and their lifetimes, which would smooth peaks and dips, are left out.", "A reflectance is a flat surface's at normal incidence, and the colour is that of its mirror reflection in daylight. They and ε are means over polarisations. The film is free-standing and has that mean ε, and the sunlight is AM1.5G. The sphere is far smaller than the wavelength, and a value for a range is a mean over photon energy. The dip is the lowest clear local minimum from 390 to 750 nm, and its place is only rough.", "Correlation, which makes the electrons of a narrow f band heavier, is left out, so the real plasma energies are probably lower. r²SCAN misplaces the f levels of Ce, so the transitions from or to them are unreliable.", "The lowest plasmon is taken as the first energy at which ε₁ rises through zero with an ε₂ under 2, or under 5 if that zero is sharp. The strongest peak of energy loss can lie far higher. Over 8 eV ε₁ often grazes zero, so the plasmon can be many eV wide, and another zero could have counted. Its energy hasn't been tested against measurement.", "The remaining notes are on the crystal's structure and ground state.", "r²SCAN leaves the 4f electron of trivalent Ce at the Fermi level, which can make an insulator a metal. A partly filled 4f shell has several states in r²SCAN, and a calculation can end in one that is up to 0.1 eV per atom above the lowest."], "caution": "The crystal's structure or ground state is in some doubt; see the notes after the results.", "structure": {"cell": {"a": 11.196, "b": 4.409, "c": 4.667, "beta": 109.19}, "sites": [["Ce", "4i", 0.1292, 0, 0.3504], ["Co", "4i", 0.1878, 0, 0.8287], ["Ga", "4i", 0.4154, 0, 0.1673]], "relaxed_in": "r²SCAN", "starting_structure": "a calculated one from the Materials Project"}, "values": {"unscreened_plasma_energy_of_free_electrons_eV": 1.88, "least_unscreened_plasma_energy_over_polarisations_eV": 1.74, "polarisation_of_plasmon_and_onset": "in the direction in which the crystal conducts best", "lowest_plasmon_eV": 14.87, "interband_onset_eV": null, "reflectance_percent": {"450 nm": 47, "550 nm": 51, "633 nm": 50, "650 nm": 50}, "permittivity_at_633_nm": {"ε1": 7.6, "ε2": 20}, "dip_in_reflectance": {"wavelength_nm": 410, "reflectance_percent": 46}, "interband_ε2": {"0.5 eV": 33, "0.75 eV": 33, "1 eV": 33, "1.25 eV": 29, "1.5 eV": 24, "2 eV": 20, "3 eV": 17, "5 eV": 9.8}, "colour_CIELAB": {"L*": 76, "a*": -1, "b*": 3, "C*": 3}, "sunlight_absorbed_by_an_opaque_piece_percent": 48, "daylight_through_a_10_nm_film_percent": 21, "width_of_hyperbolic_range_eV": 0.0, "absorption_of_a_small_sphere_in_water_um2_per_um3": {"400 to 700 nm": 12, "700 to 1350 nm": 4.5}, "mean_interband_ε2_from_800_to_2500_nm": 31}, "ground_state": {"method": "r²SCAN", "program": "dft", "energy_above_hull_meV_per_atom": 0, "magnetic_order": "none"}, "notes_on_the_results": {"notes": ["The free electrons' plasma energy is 1.88 eV (2.1 at 48° from c, 1.8 along b and 1.7 at 29° from a). The plasmon is given for light polarised in the direction in which the crystal conducts best. That polarisation's ε₁ first rises through zero at 0.42 eV, but with an ε₂ of 55 that is too damped to count as a plasmon. The lowest zero that is sharp, or has little loss, is the plasmon at 14.87 eV.", "For light polarised in the direction in which the crystal conducts best, the ε₂ of the transitions between bands is already over 1 at 0.3 eV, the lowest energy that is looked at, so no onset is given. A clear window, in which it stays under 1 just above the plasmon, is looked for only where the plasmon lies under 5 eV.", "At 633 nm, depending on the polarisation, the reflectance runs from 48 to 52%, a contrast of 4 points.", "The absorption of a small sphere of it in water has no strong, clear peak between 0.5 and 5 eV, but rises to 51 μm² per μm³ by 5 eV. The sphere's plasmon needs ε₁ near −3.5 and a small ε₂.", "From 3.42 eV to 4.55 eV, ε₁ is negative for one polarisation and positive for another, and that is the widest of several such stretches. But to count as hyperbolic it has to be larger in size than ε₂ in both, and no such range is 0.05 eV wide. Within that stretch it comes nearest at 3.96 eV, where ε is −4.2 + 23i nearly perpendicular to the ab plane and 2.1 + 12i along b.", "The remaining notes are on the crystal's structure and ground state.", "Learned potentials relaxed some other structures of this formula and put them higher, and DFT didn't calculate them, so one may still be lower."]}, "run_times": {"this_property": ["r²SCAN single point with independent-particle optics (6 atoms, 540 k-points, 67 empty bands): 22 min on 4 vCPUs (AMD EPYC)."]}}